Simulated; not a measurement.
{"formula": "Ca2AsCl", "space_group": "C2/c", "property": "refractive index and optical absorption", "method": {"name": "r²SCAN+rVV10 by independent particles, moved to HSE06's gap, without excitons, local fields, phonons or spin–orbit coupling", "program": "dft", "known_error": "In our tests on 54 crystals with direct gaps over 1.2 eV, it missed the refractive index measured below the gap by 3% on average, while Abbe numbers were about a quarter too high, and absorption near the edge was often only half the measured."}, "notes": ["The onsets share the error of HSE06's gap. In our tests on 150 semiconductors to which it gave 1 to 4 eV, HSE06 missed the measured gap by 0.3 eV on average, and was up to about 1 eV too narrow in ionic ones.", "The remaining notes are on the crystal's structure and ground state.", "The gap in r²SCAN+rVV10 is typically 20 to 30% too narrow, by our tests."], "caution": "The crystal's structure or ground state is in some doubt; see the notes after the results.", "structure": {"cell": {"a": 8.301, "b": 16.575, "c": 7.323, "beta": 124.73}, "sites": [["Ca", "8f", 0.2187, 0.063, 0.2256], ["Ca", "8f", 0.2368, 0.1882, 0.7249], ["As", "4e", 0, 0.1926, 0.25], ["As", "4e", 0, 0.9325, 0.25], ["Cl", "4e", 0, 0.4443, 0.25], ["Cl", "4e", 0, 0.6808, 0.25]], "relaxed_in": "r²SCAN+rVV10", "starting_structure": "a calculated one from the Alexandria database"}, "values": {"refractive_index_at_long_wavelengths": 2.36, "electronic_permittivity": 5.58, "refractive_index_at_589_nm": 2.66, "refractive_index_at_589_nm_by_polarisation": {"at 15° from a": 2.57, "along b": 2.64, "at 20° from c": 2.78}, "birefringence_at_long_wavelengths": 0.064, "birefringence_at_589_nm": 0.212, "abbe_number": null, "onset_of_direct_absorption_at_1_per_μm_eV": 2.31, "onset_above_band_gap_eV": 0.27, "onset_of_direct_absorption_at_10_per_μm_eV": 2.69, "direct_absorption_at_589_nm_per_μm": 0, "efficiency_of_an_ideal_solar_cell_0.5_μm_thick_by_direct_absorption_percent": 14.1}, "ground_state": {"method": "r²SCAN+rVV10", "program": "dft", "energy_above_hull_meV_per_atom": 10, "magnetic_order": "none"}, "notes_on_the_results": {"notes": ["Every transition is moved up by 0.45 eV, which makes the least direct gap 2.04 eV, as in HSE06. That is also its band gap.", "The transition across r²SCAN+rVV10's least direct gap, at Γ, is forbidden or nearly so: its Kane energy 2|p|²/m is under 0.01 eV. The first transition at that point whose mean Kane energy is 1 eV or more lies 0.63 eV higher.", "Some polarisation reaches 1 per μm at 2.29 eV, and at 2.51 eV all of them do, a spread of 0.21 eV. The first polarisation lies at 23° from c and the last at 11° from a, 89° apart.", "Up to 9 eV, the mean ε₂, smoothed by 0.1 eV, has peaks of 5.8 at 3.9 eV, 5.9 at 5.0 eV and 5.3 at 6.5 eV.", "The mean index rises by 0.3548 from 656 to 486 nm, for an Abbe number of 4.7, which doesn't count, since the crystal absorbs at or near those wavelengths.", "Sunlight (AM1.5G) offers 13.8 mA/cm² above the band gap of 2.04 eV, of which a film 500 nm thick on a mirror, with no reflection at its front, absorbs 8.8. With only the radiative loss of a perfect absorber with that gap, a film's efficiency would be 14.1%.", "The remaining notes are on the crystal's structure and ground state.", "The crystal lies 10 meV per atom above another structure of this formula, one from our own calculations in space group I4_1/amd."]}, "run_times": {"this_property": ["HSE06 single point with band energies (16 atoms, 24 k-points, bands at 4 k-points): 32 s on 16 vCPUs (Intel Xeon).", "r²SCAN+rVV10 single point with independent-particle optics (16 atoms, 40 k-points, 199 bands, k·p interpolation between the k-points): 2.0 min on 4 vCPUs (Intel Xeon).", "r²SCAN+rVV10 single point with independent-particle optics (16 atoms, 40 k-points, 1 k-point for the optics, 69 empty bands): 49 s on 4 vCPUs (Intel Xeon).", "Together these used 20 vCPU-minutes."]}}